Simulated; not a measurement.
{"formula": "Co21Sn2B6", "space_group": "Fm-3m", "property": "orbital make-up of the electronic states", "method": {"name": "r²SCAN, with Löwdin's projections of the states", "program": "our DFT code", "known_error": "In our tests on 61 crystals, our DFT code and VASP agreed within 0.05 eV on a centre and 1 point on a share nine times in ten, but another choice of orbitals often changes a share by 10 to 60% of itself, and typically moves a centre by 0.1 eV, or by 0.3 for an early metal's d and 0.7 for a metal's p."}, "notes": ["Our DFT code projects the states on free atoms' orbitals, made orthogonal by Löwdin's method, and our own script averages over energy, so counts and shares are approximate.", "A shell's centre is the mean energy of the middle 80% of its filled states, over all its element's atoms, and its marks are the means around their 10% and 90% points. Its count includes its share of the bonds, so a formally empty shell has one too.", "Energies are from the Fermi level, and states are counted down to −12 eV, or −17 for Sn 5s, Sn 5p and B 2p. A shell may have gaps between its marks, so its centre is a mean and needn't be a level. Weight in a distant band can pull a mark far out, and the centre too.", "Densities of states are of both spins, and are converged to about 5%, except beside narrow peaks and in dips. Those at the Fermi level are averaged over about 0.1 eV, so beside a steep edge they take in its tail.", "The rest of the states lies in shells that aren't named, such as most elements' outer s, or in no orbital, as between the atoms. Most metals' empty p shells aren't projected on, so their neighbours' counts and shares take in part of that weight.", "These states are calculated without spin–orbit coupling, which would split Sn 5p.", "The remaining notes are on the crystal's structure and ground state.", "r²SCAN puts the magnetic metals Cr, Fe and Co too low in energy beside many of their compounds, so one that has been made can seem unstable, most of all where that element is among its competing phases. r²SCAN puts grey tin, the reference for Sn, about 0.1 eV per atom too far below white tin, the metal (against the real difference in Mehl et al., arXiv:2010.07168). So a metal's formation energy can be about 0.1 eV too high for each Sn atom, as our fit to measured intermetallics also finds, with a wide scatter. That changes its energy above the hull only where elemental Sn is a competing phase.", "r²SCAN can give a metal moments that are too large, or that the real one lacks, and can choose the wrong order."], "values": {"filled_shells": {"Co 3d": {"electrons_per_atom": 7.8, "centre_eV": -2.48, "lower_mark_eV": -4.8, "upper_mark_eV": -0.6}, "Sn 5s": {"electrons_per_atom": 1.4, "centre_eV": -8.84, "lower_mark_eV": -10.7, "upper_mark_eV": -4.4}, "Sn 5p": {"electrons_per_atom": 3.0, "centre_eV": -4.52, "lower_mark_eV": -7.0, "upper_mark_eV": -1.6}, "B 2p": {"electrons_per_atom": 2.9, "centre_eV": -4.59, "lower_mark_eV": -6.8, "upper_mark_eV": -1.8}}, "states_at_the_fermi_level_per_eV_per_atom": 0.93, "mean_states_per_eV_per_atom_in_ranges_from_the_fermi_level": {"−1.5 to 0 eV": 1.1, "−0.3 to 0 eV": 0.98, "0 to 0.3 eV": 0.91, "0 to 1.5 eV": 0.69}, "shares_at_the_fermi_level_percent": {"Co 3d": 85, "B 2p": 6, "Sn 5p": 2, "Sn 5s": 1, "the rest": 7}, "states_at_the_fermi_level_per_eV_per_atom_of_its_element": {"Co 3d": 1.1, "Sn 5s": 0.077, "Sn 5p": 0.22, "B 2p": 0.26}}, "structure": {"cell": {"a": 10.514}, "sites": [["Co", "4a", 0, 0, 0], ["Co", "32f", 0.3856, 0.3856, 0.3856], ["Co", "48h", 0, 0.1704, 0.1704], ["Sn", "8c", 0.25, 0.25, 0.25], ["B", "24e", 0.2737, 0, 0]], "relaxed_in": "r²SCAN", "starting_structure": "a calculated one from the Materials Project"}, "ground_state": {"method": "r²SCAN", "program": "our DFT code", "energy_above_hull_meV_per_atom": 39, "magnetic_order": "ferromagnetic"}, "notes_on_the_results": {"notes": ["Within 1.5 eV of the Fermi level the density of states, per eV and atom and averaged over about 0.1 eV, is highest (1.54) at the lower end of that range. Within 1.5 eV of the Fermi level it is lowest (0.37) at +1.45 eV."]}, "run_times": {"this_property": ["Our DFT code, r²SCAN single point with density of states (29 atoms, 6×6×6 k-mesh, 11×11×11 k-mesh for the density of states, spin-polarised): 94 s on 16 vCPUs (AMD EPYC)."]}}